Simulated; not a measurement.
{"formula": "FeIn2SnO6", "space_group": "P1", "property": "Mössbauer parameters", "of": {"nucleus": "119Sn"}, "method": {"name": "r²SCAN", "program": "dft", "known_error": "In our tests its isomer shifts missed 27 measured ones by 0.12 mm/s on average, and its splittings were typically a quarter off, and too large for tin(II)."}, "notes": ["The parameters are for atoms at rest. Velocities are for the γ ray of 23.87 keV. They are calculated without the U, on the structure and in the magnetic order that r²SCAN+U gave. The splitting has the sign of eQVzz, for the excited level's tabulated quadrupole moment Q of −132 mb (Stone, IAEA, INDC(NDS)-0833, 2021).", "The hyperfine field rests on the calculated magnetic order, leaves out its orbital and dipolar parts, and isn't given as a value. At Sb in Pd₂MnSb it was 15% too large (Phys. Rev. C 13, OSTI 7362589).", "The isomer shift is against CaSnO₃ or SnO₂, from the density at the nucleus by a straight line that is fitted to the measured shifts of 27 sites. How well it ranks similar crystals hasn't been tested.", "Spin–orbit coupling is left out, which can move the gradients at and beside In and Sn. In our tests it moved some heavy elements' by next to nothing, and Bi's in Bi₂Se₃ by over half.", "The gradients are those of the magnetic state, whose order, uneven filling of the orbitals or slight distortion can give a site a gradient or an asymmetry that the structure's symmetry forbids.", "The remaining notes are on the crystal's structure and ground state.", "In our tests on oxides, the gap in r²SCAN with a U missed measured ones by 0.5 eV on average, and was about as often too wide as too narrow.", "r²SCAN+U can choose the wrong magnetic order, or give one to a crystal that really has none."], "caution": "The crystal's structure or ground state is in some doubt; see the notes after the results.", "values": {"sites": {"Sn": {"isomer_shift_mm_per_s": 0.31, "quadrupole_splitting_mm_per_s": -0.3, "Vzz_1e21_V_per_m2": 3.5, "asymmetry": 0.46, "Vzz_axis": "at 79° to its shortest bond (to O)", "contact_hyperfine_field_T": null}}}, "structure": {"cell": {"a": 5.393, "b": 5.43, "c": 5.7, "alpha": 91.18, "beta": 117.46, "gamma": 119.51}, "sites": [["Fe", "1a", 0, 0, 0], ["In", "1a", 0.4266, 0.2122, 0.6457], ["In", "1a", 0.4328, 0.714, 0.1537], ["Sn", "1a", 0.0103, 0.5049, 0.5211], ["O", "1a", 0.1948, 0.7901, 0.3282], ["O", "1a", 0.1985, 0.8964, 0.819], ["O", "1a", 0.4985, 0.6102, 0.8137], ["O", "1a", 0.5308, 0.4052, 0.3261], ["O", "1a", 0.9176, 0.1231, 0.3179], ["O", "1a", 0.918, 0.311, 0.8142]], "relaxed_in": "r²SCAN+U (U = 2.5 eV on Fe)", "starting_structure": "a calculated one from the Alexandria database"}, "ground_state": {"method": "r²SCAN+U", "program": "dft", "energy_above_hull_meV_per_atom": 27, "magnetic_order": "antiferromagnetic"}, "notes_on_the_results": {"notes": ["At Sn the calculation gives a contact hyperfine field of size 5.6 T.", "By Löwdin's projections, Sn's valence shell holds 0.83 s and 1.46 p electrons, of which the p orbital along the axis of Vzz holds 0.48 electrons, and the two across it 0.49 each on average. These counts move charge from anions to cations, so they compare only between sites with like neighbours, and to about 0.03 electron. In our tests an imbalance of under 0.2 electron followed the gradient poorly. In a few test crystals an s electron was worth about +3.6 mm/s of shift, and a p electron −0.4.", "The remaining notes are on the crystal's structure and ground state.", "The lowest calculated mixture of competing phases rests on the fitted energy of Fe, with which that metal's compounds are usually off by 0.1 eV for each of its atoms, and seldom by over 0.3. Alloys and other metal-rich compounds of Fe are left out in r²SCAN+U, and one of them might lower the mixture.", "The electrons with a U may settle in several states, and this is the lowest that a search found in this cell."]}, "run_times": {"this_property": ["r²SCAN single point, 3 runs (20 atoms, spin-polarised): from 31 s (36 k-points) to 3.5 min (360 k-points) on 16 vCPUs (AMD EPYC), summing to 7.2 min.", "r²SCAN single point with electric field gradients, 2 runs (20 atoms, spin-polarised): 3.7 min (360 k-points) and 6.0 min (768 k-points) on 16 vCPUs (AMD EPYC).", "Together these used 4.5 vCPU-hours."]}}